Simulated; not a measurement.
{"formula": "Cs2LiRhH6", "space_group": "P-3m1", "property": "band gap under pressure", "method": {"name": "r²SCAN, from cells of slightly less and more volume with the shape and atoms relaxed, at 0 K", "program": "dft", "known_error": "In our tests of r²SCAN on nine mostly stiff crystals without moments, the gap's dE/d ln V was on average 1.0 eV from the measured one and its dE/dP 7 meV per GPa, though a soft crystal's error per GPa can be many times that."}, "notes": ["The remaining notes are on the crystal's structure and ground state.", "The gap in r²SCAN is typically 20 to 30% too narrow, by our tests."], "structure": {"cell": {"a": 6.269, "c": 4.919}, "sites": [["Cs", "2d", "1/3", "2/3", 0.2383], ["Li", "1a", 0, 0, 0], ["Rh", "1b", 0, 0, 0.5], ["H", "6i", 0.1253, 0.8747, 0.6975]], "relaxed_in": "r²SCAN", "starting_structure": "a calculated one, made by putting other elements into a structure from the Materials Project or the Crystallography Open Database and relaxing it with the learned potential PET-OMat"}, "values": {"gap_slope_with_pressure_meV_per_GPa": 64.1, "gap_slope_with_log_volume_eV": -1.13, "least_direct_gap_slope_with_log_volume_eV": -1.13, "hydrostatic_bulk_modulus_GPa": 17.7}, "ground_state": {"method": "r²SCAN", "program": "dft", "energy_above_hull_meV_per_atom": 0, "band_gap_eV": 3.48, "magnetic_order": "none"}, "notes_on_the_results": {"notes": ["With 2% less and more volume (steps of 0.02 in ln V), and the shape and atoms relaxed, the pressure changes by +0.37 and −0.34 GPa, which is a bulk modulus of 17.7 GPa. Each 1% of volume changes a by 0.36% and c by 0.29%.", "The r²SCAN gap changes by +22 meV when squeezed and by −23 meV when stretched, so dE/d ln V is −1.13 eV and dE/dP is 64.1 meV per GPa.", "The least direct gap changes by +22 meV when squeezed and by −23 meV when stretched, so its dE/d ln V is −1.13 eV and its dE/dP is 64.1 meV per GPa."]}, "run_times": {"this_property": ["r²SCAN relaxation in a fixed cell, 5 runs (10 atoms, 252 k-points): from 5 s (1 step) to 8 s (3 steps) on 16 vCPUs (Intel Xeon), summing to 30 s.", "r²SCAN single point with band energies, 3 runs (10 atoms, 80 k-points, bands at 50 k-points): 8 s each on 4 vCPUs (Intel Xeon), summing to 24 s.", "Together these used 9.6 vCPU-minutes."]}}